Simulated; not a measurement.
{"formula": "Mg2Co3CrS8", "space_group": "R-3m", "property": "altermagnetism and spin splitting", "method": {"name": "r²SCAN", "program": "dft", "known_error": "Its classing of a given order agreed with a second analysis for all 137 antiferromagnets in our tests, so it is as sure as the calculated order and structure."}, "notes": ["The remaining notes are on the crystal's structure and ground state.", "r²SCAN can choose the wrong magnetic order, or give one to a crystal that really has none."], "caution": "The crystal's structure or ground state is in some doubt; see the notes after the results.", "structure": {"cell": {"a": 6.966, "c": 17.15}, "sites": [["Mg", "6c", 0, 0, 0.3749], ["Co", "9d", 0.5, 0, 0.5], ["Cr", "3a", 0, 0, 0], ["S", "6c", 0, 0, 0.2322], ["S", "18h", 0.1481, 0.8519, 0.0926]], "relaxed_in": "r²SCAN", "starting_structure": "a calculated one from the Materials Project"}, "values": {"is_altermagnet": false, "largest_spin_moment_within_a_sphere_μB": 2.69}, "ground_state": {"method": "r²SCAN", "program": "dft", "energy_above_hull_meV_per_atom": 74, "magnetic_order": "antiferromagnetic"}, "notes_on_the_results": {"notes": ["In the calculated order, spins are parallel out to 6.97 Å, and opposed in all of the Cr–Cr pairs at 6.99 Å and in all at 9.87 Å. The real crystal's pattern can be another.", "It isn't an altermagnet, since a translation takes one spin's atoms to the other's, which makes the two spins' bands the same at every k-point. None of the orders that were searched is one.", "The remaining notes are on the crystal's structure and ground state.", "Without a U, the gap in r²SCAN of a compound with moments on an open d shell can be several times too narrow."]}}